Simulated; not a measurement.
{"formula": "YbNiIn4", "space_group": "Cmcm", "property": "plasma frequency and Fermi velocity", "method": {"name": "r²SCAN", "program": "The DFT code and BoltzTraP2 26.3.1", "known_error": "In our tests on 28 metals, its plasma frequencies missed the measured ones by 13% in the median and were mostly too high, most of all in the magnets Fe and FeSn, at 1.7 and 2.6 times the measured."}, "notes": ["BoltzTraP2 interpolated the bands from 616 irreducible k-points. The sums over the Fermi surface are at 300 K, without spin–orbit coupling. The plasma frequency is Drude's, unscreened. All electrons are taken to have one mean free path λ, which isn't calculated. Correlations that make electrons heavier are left out.", "The remaining notes are on the crystal's structure and ground state.", "r²SCAN binds trivalent Yb too weakly, by about 0.6 eV for each Yb atom beyond its usual error, and divalent YbCl₂ by 0.4, in our tests against measurement. It also puts Yb's filled 4f levels too high, which narrows the gap of a compound of divalent Yb or closes it."], "caution": "The crystal's structure or ground state is in some doubt; see the notes after the results.", "structure": {"cell": {"a": 4.38, "b": 16.515, "c": 7.27}, "sites": [["Yb", "4c", 0, 0.3756, 0.25], ["Ni", "4c", 0, 0.7266, 0.25], ["In", "4a", 0, 0, 0], ["In", "4c", 0, 0.5716, 0.25], ["In", "8f", 0, 0.1873, 0.0474]], "relaxed_in": "r²SCAN", "starting_structure": "a calculated one from the Materials Project"}, "values": {"plasma_frequency_eV": 4.35, "rms_fermi_velocity_1e5_m_per_s": 6.03, "resistivity_times_mean_free_path_1e-16_ohm_m2": 16.5, "lowest_plasma_frequency_eV": 3.39, "highest_plasma_frequency_eV": 5.16, "resistivity_times_mean_free_path_along_best_axis_1e-16_ohm_m2": 12.2, "resistivity_times_mean_free_path_along_worst_axis_1e-16_ohm_m2": 24.6}, "ground_state": {"method": "r²SCAN", "program": "dft", "energy_above_hull_meV_per_atom": 5, "magnetic_order": "none"}, "notes_on_the_results": {"notes": ["The plasma frequency is 5.16 eV along a, 4.32 along c and 3.39 along b, with a root mean square of 4.35. On their own k-mesh, these sums have 0.44 states per eV and atom at the Fermi level.", "The resistivity times λ is 12.2 × 10⁻¹⁶ Ω m² along a, 17.0 along c and 24.6 along b, with a harmonic mean of 16.5.", "The remaining notes are on the crystal's structure and ground state.", "The crystal's relaxation began in space group P2_1/m with 12 atoms in the primitive cell, and ended within 0.03 Å of the higher symmetry of space group Cmcm.", "Spin–orbit coupling takes the ground state's density of states at the Fermi level from 0.46 to 0.73 per eV per atom. So large a change may come from a sharp peak, and is then unreliable."]}, "run_times": {"this_property": ["r²SCAN single point with band energies, 5 runs (12 atoms, 162 k-points): from 15 s (bands at 102 k-points) to 36 s (bands at 320 k-points) on 16 vCPUs (AMD EPYC), summing to 2.3 min.", "BoltzTraP2, band interpolation and Boltzmann transport, 3 runs (12 atoms): from 10 s (19 bands, 102 irreducible k-points) to 15 s (20 bands, 616 irreducible k-points) on 4 vCPUs (Intel Xeon), summing to 39 s.", "Together these used 39 vCPU-minutes."]}}